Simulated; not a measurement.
{"formula": "Ag2FeAlO4", "space_group": "P-3m1", "property": "magnetic ordering temperature, exchange couplings and magnons", "method": {"name": "r²SCAN+U (U = 2.5 eV on Fe) fit to collinear orders' energies, with a classical Monte Carlo", "program": "The DFT code and UppASD 6.0.2", "known_error": "On oxides and fluorides with a U it was mostly too low, and came within a quarter of the measured ordering temperature for 7 of 9 in our first test but only 1 of 11 in a second, where it gave 0.1 to 2 times the measured one, and it was far too high for a ferromagnetic iodide."}, "notes": ["These values belong to the calculated collinear order, which may well not be the real one, and another order would have others.", "The couplings are from the energies of collinear orders, with the relaxed crystal held. 14 runs were made, in cells of up to 32 atoms. The k-meshes have 24 to 64 points.", "The model leaves out anisotropy, which can hold a collinear order against a small gain.", "The Curie–Weiss temperature is much rougher than an ordering temperature, and can have the wrong sign where couplings compete.", "A coupling's neighbours are the number of such pairs that an atom of its first site has, on average.", "With the same couplings, quantum spins S would have mean-field and Curie–Weiss temperatures (S + 1)/S times as large as these classical ones.", "With a U the couplings and magnons may still be too strong. Classical spins order too low, which can hide that in the temperature.", "The remaining notes are on the crystal's structure and ground state.", "In our tests on oxides, the gap in r²SCAN with a U missed measured ones by 0.5 eV on average, and was about as often too wide as too narrow.", "r²SCAN+U can choose the wrong magnetic order, or give one to a crystal that really has none."], "caution": "Some of these results are doubtful; see the notes after them.", "structure": {"cell": {"a": 2.955, "c": 12.394}, "sites": [["Ag", "2d", "1/3", "2/3", 0.2543], ["Fe", "1a", 0, 0, 0], ["Al", "1b", 0, 0, 0.5], ["O", "2d", "1/3", "2/3", 0.0857], ["O", "2d", "1/3", "2/3", 0.4245]], "relaxed_in": "r²SCAN+U (U = 2.5 eV on Fe)", "starting_structure": "a calculated one from the Open Quantum Materials Database"}, "values": {"neel_temperature_K": null, "mean_field_temperature_K": null, "curie_weiss_temperature_K": 0.17, "model_keeps_the_order": false, "magnon_bandwidth_meV": null, "mean_spins_with_what_they_induce_μB": {"Fe": 5.0}, "chief_couplings": [{"pair": "Fe–Fe", "distance_Å": 2.95, "neighbours": 6, "spins": "33% opposed", "J_meV": 3.71}, {"pair": "Fe–Fe", "distance_Å": 5.12, "neighbours": 6, "spins": "67% opposed", "J_meV": -1.21}, {"pair": "Fe–Fe", "distance_Å": 5.91, "neighbours": 6, "spins": "67% opposed", "J_meV": -2.49}]}, "ground_state": {"method": "r²SCAN+U", "program": "dft", "energy_above_hull_meV_per_atom": 18, "magnetic_order": "antiferromagnetic"}, "notes_on_the_results": {"notes": ["They are fitted to E = −Σ J e·e over pairs of unit vectors, so a positive J favours parallel spins. There are 4 couplings, out to 12.4 Å, which take in those of longer bonds. Of the couplings, 1 is too small to tell from none, and taken as none. The fit misses the energies by 0.02 meV per spin, where those energies span 17 meV per spin.", "All of one atom's couplings add up to: Fe +14.8 meV. In such a sum each counts as positive where it favours this order. In the model, parallel spins lie 7.4 meV per spin above this order, with the structure held.", "Cooled in UppASD, the model ends in a spiral or canted state, 0.87 meV per spin below this order. That gain is 10.5% of the cooled state's energy. In that state the Fe–Fe pairs at 2.95 Å that are opposed in this order have a mean cosine of +0.38, and the Fe–Fe pairs at 2.95 Å that are parallel in this order have a mean cosine of +0.44.", "In a classical Monte Carlo (UppASD) the cooled state orders at 18 K, against 64 K in mean field. Since that state isn't the collinear order that was calculated, neither of its temperatures is given as a value. In one direction its order has next to no stiffness, since its layers or chains are hardly coupled or since couplings cancel, and a lone layer or chain of such spins never quite orders. So the Monte Carlo's figure is only an estimate: the temperature at which the order spreads across the finite sample that was simulated, or across one of its layers. Whether and where the real crystal orders would depend on its anisotropy and on quantum fluctuations, which are left out."]}, "run_times": {"this_property": ["r²SCAN+U single point, 8 runs (32 atoms, spin-polarised): from 11 s (24 k-points) to 19 s (28 k-points) on 16 vCPUs (AMD EPYC), summing to 1.9 min.", "r²SCAN+U single point, 6 runs (16 atoms, spin-polarised): from 12 s (64 k-points) to 21 s (48 k-points) on 4 vCPUs (AMD EPYC), summing to 1.7 min.", "UppASD, classical Heisenberg Monte Carlo temperature scan with the model's ground state (4 spins and 36 couplings per cell, supercells of some thousands of spins): 53 s on 16 vCPUs (AMD EPYC).", "Together these used 52 vCPU-minutes."]}}